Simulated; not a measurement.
{"film": "amorphous In–Ga oxide (In:Ga = 1:1)", "defect": "a proton", "series": "Protons in whole cells of amorphous In–Ga–Zn oxides, from film to film", "method": "Plane-wave PAW DFT in our DFT code, at the one k-point (¼, ¼, ¼) and at the film's own fixed lattice. r²SCAN found the structures, with the middle of a smooth cutoff at 330 eV in the searches and then at 540 eV. HSE06, DD-PBE0 and HISS are single points at those structures, at 510 eV. DD-PBE0 has 1/ε∞ = 0.275 of exact exchange, by the film's calculated ε∞, and HISS is a double range-separated hybrid. An even number of electrons was relaxed without spin, and then tested for a lower magnetic state in r²SCAN, but not in the hybrids. \"HSE06, relaxed\" has each structure converged again in HSE06. The search alone was at the k-point (½, ½, ½). A site is named by the metals about its O in the perfect film. The proton was relaxed from three starts on every O, and from more on the lower ones, with no anneal of the film. The hydride was relaxed in holes throughout the cell, and again about the lowest. A minimum or a hop wasn't kept if its atoms that move over 0.5 Å are 20 or more, and form a chain across the cell, and so join their own images. A glass can relax for good when it's disturbed. So at low or limiting minima the defect was undone and the film relaxed, and any gain of over 0.05 eV was added back there, and at each minimum that is nearer to that film than to the first. That test can miss a gain, so a low site may still owe some of its depth to one. It can also find a gain that a form hadn't taken, which puts that form too high. H⁻ was also searched at a few single sites of the same cell, at (¼, ¼, ¼) and with its hops. The lowest of those forms count too where, after tests for a chain and for a gain, they lie clearly under the others in r²SCAN or in a hybrid's single point. At −1, H was also searched throughout the cell as a hydroxyl beside two electrons that metals trap, mostly by drawing two metals together as the O between them made way. That search was at (¼, ¼, ¼), and passed over any form whose undoing left the glass itself lower. Each such form has its own correction for images. It had no hops, so how fast it arises is unknown. Hops between those minima were then tried in rounds, the likeliest to carry the flow first, by nudged elastic bands or from guessed saddles, and each saddle was converged and relaxed down both sides. It gets the lesser of their gains, and lies no lower than either. A converged elastic band also joins its own ends, at its top, and a low one that failed to was run longer, with twice the images. A band can step over a narrow saddle or a gain, or pass through a minimum or a hop that spans the cell, and so may join its ends too low. The search paired only minima whose O lie within 3.5 Å in the perfect film, and tried at most two hops between two O. But the film can shift two O together, so a last stage also allowed pairs whose O lie further apart, and any hop that was guessed to be low. It tried those that were likely to lower the way across, in up to six rounds. The long-range barrier is the top of the lowest way that was found from a site to its own periodic image, over the cell's lowest site, without the zero-point energy. The diffusivity D is that of one defect in equilibrium on the whole periodic network, as the mean of three axes. The search aims at the lowest way in any direction, so D is often that of one channel, which repeats from cell to cell. Rates are from harmonic transition-state theory with quantum modes and no thermal expansion, times Skodje and Truhlar's tunnelling factor for a parabolic barrier. A prefactor is one saddle's rate divided by exp(−barrier/kT), so it includes the zero-point energy, which the barrier leaves out. Every method's rate has r²SCAN's prefactor, in which any other mode within 15 cm⁻¹ of zero counts as 15. The modes are the whole cell's, at the search's settings. A site's share of the time includes its vibrations' free energy, and a rate from the lowest site counts only for that site's share. Only the sites and saddles that matter most were converged at 540 eV, and have their own hybrids and modes. The rest keep the search's energies, moved as those moved on average, though a hybrid can reorder them by a few tenths of an eV. A linear fit of ours, of the hybrids' energies to interatomic distances, then picked any further minima of charge +1 that a hybrid might put under the lowest, and up to three of those were converged too. One was passed over if it lay in another relaxed film, or if its own or a neighbour's undoing showed a gain in r²SCAN, or by that fit one of over half its depth in a hybrid. No value is the fit's. It also picked saddles to converge, where their assumed heights made a hybrid's way across seem too low or too high. A step's free energy is never taken as lower than that of either end. Where unconverged minima more than halved D in that way, the weightiest were converged too. A missed hop would make D too low, and a missed deeper site too high. A real film also has rarer and deeper sites than one cell, and other defects that trap, so fewer defects should move more slowly there. A formation energy has the Fermi level at the same method's conduction edge, with the atoms at rest, counts O from ½O₂ and H from ½H₂, and has Kumagai and Oba's correction for a charge's images, as the mean over the cell's converged structures at that charge. The level is the Fermi level at which the lowest forms that were found at the two charges tie, wherever they lie in the cell. It's counted from that edge, so one in the gap is negative. D at the edge is for the Fermi level at the conduction edge, if the proton freely becomes the cell's lowest hydride or, where that was searched, its lowest hydroxyl beside two trapped electrons, which are assumed not to move. It counts H's own three modes in each. A hydride can in fact hop, which may raise it by several decades where the (+1/−1) level is in the gap, while a lower form at −1 would lower it. In, Ga and Zn count as bonded to O within 2.65, 2.35 and 2.5 Å, and to H within 2.45, 2.2 and 2.25. A bond to O is broken or made if it passes that by 0.15 Å on both sides.", "film's_making": "The film is modelled by 8 cubic, periodic and stoichiometric cells of 180 atoms, with no surface and no hydrogen of their own. A learned potential cooled each from a melt, at 10 K/ps from 1,900 to 700 K, at no pressure. r²SCAN relaxed the cells to zero pressure, though a cube keeps a shear stress of about 1 GPa, and aged them: it put a vacancy (neutral, and +2) or a proton at each O, or a hydride beside each metal atom, relaxed, undid that and relaxed again, and kept any form that was over 0.04 eV lower with no O–O or metal–metal bond. A wider search can still find lower ones. A sputtered or ALD film isn't made so, and its structure may differ.", "known_errors": "In six cells of different compositions, r²SCAN's search went on with more starts at every O and about 70% more hops, but within its limits on which minima it pairs. That moved the barrier by at most 0.04 eV (3%), and D at 300 °C by at most 0.4 of a decade. An anneal by a learned potential, of 32 ps at up to 900 K, then led to a deeper site in two, by 0.12 and 0.18 eV (9 and 15% of the barrier, and about a decade in D), or in all six, by up to 0.5, if changes that span the cell count. In 14 cells the lowest site and the two weightiest saddles were converged again in a cell eight times as large, in r²SCAN at the lower cutoff and with no new search. The heights of 27 saddles moved by 0.12 eV (root mean square; 9% of the mean barrier), and by up to 0.3, while 1 didn't converge. None of those cells was of lowered density. Some of a site's depth in a hybrid may be a gain of the film's that r²SCAN lacks. The remaining tests were of single hops in such films. At the full cutoff and with opposite finite differences, 12 hops' r²SCAN prefactors moved by 0.08 of a decade (root mean square; 20%), but the harmonic approximation itself wasn't tested. At the same structures, 31 r²SCAN barriers differed in VASP by 0.05 eV (root mean square; 6%). Against the RPA at the same structures, 36 barriers of defects with H were on average 12% lower in r²SCAN, and 7 to 8% in HSE06 and DD-PBE0, while HISS's scattered by 12%. For 24 of bare vacancies, the root mean square difference was 5% in HSE06 and DD-PBE0, 10% in r²SCAN and 14% in HISS.", "lab_check": "For H⁺ in crystalline In₂O₃, HSE06's diffusivity at 450 °C was 6 times the measured one, within our bar of 30 times, but its activation energy was 44% (0.21 eV) too high, which misses our bar of 25%. In amorphous InGaZnO₄, HSE06's diffusivity (a geometric mean of eight cells) was off from four measured ones by a factor of 12 (from the logarithms' root mean square), within the bar of 30, being about 12 times too low at 100 °C and 19 times too high at 400. Its activation energy was 54% (0.44 eV) over the slope through those four, which misses the bar of 25%, and the other methods' were 46 to 68% over. The search was widened after the first comparison, in which HSE06 had a factor of 14 and 61%. The four are from one study, by way of a later paper's figure, of films rich in H whose ratio we took to be 1:1:1, and don't lie on one line: deuterium's slope up to 200 °C is 0.89 eV, and H's from 300 °C is 1.29. In crystalline ZnO, where we set no bar as measured slopes disagree, HSE06's diffusivity at 300 °C was about 85 times two measured ones, which traps may lower. Models of films' anneals and transistors' drift that were built on like calculations have missed their tests against measurements.", "cell": {"name": "cell 7", "atoms": "In36 Ga36 O108", "side_Å": 13.26, "film's_density_g/cm³": 6.02, "defects_per_cm³": "4e+20"}, "search": "480 relaxations and 422 tried hops (18 of them in the last stage) gave 409 minima and 309 saddles that were kept. Of those, 4 sites and 18 tops were converged at 540 eV and kept, which in r²SCAN at 300 °C have 100% of the defect's time and 67% of the resistance. The main ones are given.", "lowest_sites": [{"site": "O 82 (In2Ga)", "hydrogen": [{"nearest_O_Å": 0.987, "next_O_Å": 1.71, "between_those_O_Å": 2.67, "nearest_O's_metals": "In at 2.12 Å (5 O), In at 2.16 Å (5 O)", "Bader_charge_e": 0.62}], "film's_change": {"furthest_move": "Ga by 1.01 Å", "move_over_0.5_Å": "1 Ga and 1 O", "bonds_broken": "1 In–O and 2 Ga–O", "bonds_made": "2 Ga–O"}, "over_the_lowest_eV": {"r²SCAN": 0.0, "HSE06": 0.0, "DD-PBE0": 0.0, "HISS": 0.04, "HSE06, relaxed": 0.0}, "share_of_the_defect's_time_in_r²SCAN": {"100 °C": "32%", "400 °C": "26%"}}, {"site": "O 82 (In2Ga)", "hydrogen": [{"nearest_O_Å": 0.988, "next_O_Å": 1.71, "between_those_O_Å": 2.68, "nearest_O's_metals": "In at 2.12 Å (5 O), In at 2.15 Å (5 O)", "Bader_charge_e": 0.62}], "film's_change": {"furthest_move": "Ga by 1.02 Å", "move_over_0.5_Å": "1 Ga and 1 O", "bonds_broken": "1 In–O and 2 Ga–O", "bonds_made": "4 Ga–O"}, "over_the_lowest_eV": {"r²SCAN": 0.0, "HSE06": 0.05, "DD-PBE0": 0.06, "HISS": 0.17, "HSE06, relaxed": 0.0}, "share_of_the_defect's_time_in_r²SCAN": {"100 °C": "41%", "400 °C": "28%"}, "notes": ["Converging it again in HSE06 moved an atom by 0.4 Å, to the same structure as another site, so the two count once in relaxed HSE06."]}, {"site": "O 82 (In2Ga)", "hydrogen": [{"nearest_O_Å": 0.987, "next_O_Å": 1.71, "between_those_O_Å": 2.67, "nearest_O's_metals": "In at 2.12 Å (5 O), In at 2.15 Å (5 O)", "Bader_charge_e": 0.62}], "film's_change": {"furthest_move": "Ga by 1.01 Å", "move_over_0.5_Å": "1 Ga", "bonds_broken": "2 Ga–O", "bonds_made": "1 Ga–O"}, "over_the_lowest_eV": {"r²SCAN": 0.05, "HSE06": 0.02, "DD-PBE0": 0.01, "HISS": 0.0, "HSE06, relaxed": 0.03}, "share_of_the_defect's_time_in_r²SCAN": {"100 °C": "19%", "400 °C": "34%"}}], "lowest_way_across_in_r²SCAN": {"steps": 17, "sites": "O 98 (InGa2), O 96 (In2Ga), O 142 (In2Ga), O 144 (In2Ga), O 128 (InGa2), O 167 (In2Ga), O 159 (InGa2), O 125 (Ga3), O 98 (InGa2)"}, "limiting_steps": [{"step": "the proton turns on its O", "top": "a saddle", "sites": ["In3"], "H_moves_Å": 2.35, "film's_change": {"furthest_move": "O by 0.45 Å", "bonds_made": "1 Ga–O"}, "hydrogen": [{"nearest_O_Å": 0.963, "next_O_Å": 2.47, "between_those_O_Å": 2.9, "nearest_O's_metals": "In at 2.14 Å (5 O), In at 2.15 Å (6 O)", "Bader_charge_e": 0.54}], "atoms_within_3.5_Å_of_the_moving_H_xyz": "H 0.00 0.00 0.00; O 0.36 0.52 -0.73; In 2.38 0.44 -0.01; O 1.89 -1.29 0.94; In -2.48 -0.73 0.13; O -2.38 1.27 -0.52; In -0.92 1.44 -2.17; O 1.49 1.23 2.15; O -1.71 -2.64 0.12; O -1.65 2.10 1.85; Ga 0.12 2.42 2.41; O 2.92 -0.27 -1.88; In 1.60 -0.83 2.99", "imaginary_wavenumber_cm⁻¹": 445, "over_the_lowest_site_eV": {"r²SCAN": 1.66, "HSE06": 1.73, "DD-PBE0": 1.75, "HISS": 1.9, "HSE06, relaxed": 1.71}, "prefactor_from_r²SCAN's_lowest_site_THz": {"100 °C": 880.0, "200 °C": 800.0, "300 °C": 770.0, "400 °C": 770.0}, "share_of_the_network's_resistance_in_r²SCAN": {"100 °C": "26%", "400 °C": "11%"}}, {"step": "the proton turns on its O", "top": "a saddle", "sites": ["InGa2"], "H_moves_Å": 2.53, "film's_change": {"furthest_move": "O by 0.61 Å", "move_over_0.5_Å": "1 O"}, "hydrogen": [{"nearest_O_Å": 0.97, "next_O_Å": 2.15, "between_those_O_Å": 2.95, "nearest_O's_metals": "Ga at 1.90 Å (4 O), Ga at 2.00 Å (5 O)", "Bader_charge_e": 0.56}], "atoms_within_3.5_Å_of_the_moving_H_xyz": "H 0.00 0.00 0.00; O -0.46 0.83 0.20; Ga -2.06 -0.12 0.57; O 0.74 -1.08 -1.70; In 2.14 -0.08 -0.43; O 1.51 -1.30 1.18; O -2.01 -1.19 -0.96; Ga 0.42 2.22 1.34; O 2.16 1.71 0.71; O -1.66 -0.95 2.12; Ga -0.94 -0.72 -2.62; O -0.48 1.30 -2.78; O -1.19 2.22 2.28; O 2.40 1.35 -2.10", "imaginary_wavenumber_cm⁻¹": 514, "over_the_lowest_site_eV": {"r²SCAN": 1.57, "HSE06": 1.64, "DD-PBE0": 1.67, "HISS": 1.84, "HSE06, relaxed": 1.63}, "prefactor_from_r²SCAN's_lowest_site_THz": {"100 °C": 130.0, "200 °C": 120.0, "300 °C": 120.0, "400 °C": 120.0}, "share_of_the_network's_resistance_in_r²SCAN": {"100 °C": "20%", "400 °C": "8%"}, "sets_the_barrier_in": ["HISS"]}, {"step": "the proton turns on its O", "top": "a saddle", "sites": ["InGa2"], "H_moves_Å": 1.68, "film's_change": {"furthest_move": "O by 0.64 Å", "move_over_0.5_Å": "1 O"}, "hydrogen": [{"nearest_O_Å": 0.974, "next_O_Å": 1.97, "between_those_O_Å": 2.88, "nearest_O's_metals": "Ga at 1.87 Å (4 O), In at 2.18 Å (6 O)", "Bader_charge_e": 0.59}], "atoms_within_3.5_Å_of_the_moving_H_xyz": "H 0.00 0.00 0.00; O 0.02 -0.82 0.53; O -0.74 1.74 -0.54; Ga -1.73 -1.29 0.09; O 0.13 -0.26 -2.15; Ga 0.83 1.48 -1.44; O 1.88 1.47 0.31; In 1.20 0.09 2.12; O -0.75 0.95 2.58; O -2.74 -0.54 -1.23; O -1.38 -2.97 -0.60; O -2.54 -1.35 1.75; In 1.96 -1.16 -2.49; O 2.46 0.88 -2.24", "imaginary_wavenumber_cm⁻¹": 383, "over_the_lowest_site_eV": {"r²SCAN": 1.51, "HSE06": 1.61, "DD-PBE0": 1.63, "HISS": 1.77, "HSE06, relaxed": 1.62}, "prefactor_from_r²SCAN's_lowest_site_THz": {"100 °C": 25.0, "200 °C": 24.0, "300 °C": 23.0, "400 °C": 23.0}, "share_of_the_network's_resistance_in_r²SCAN": {"100 °C": "11%", "400 °C": "3%"}}, {"step": "the proton moves to another O", "top": "a saddle", "sites": ["Ga3", "InGa2"], "H_moves_Å": 1.42, "film's_change": {"furthest_move": "Ga by 0.76 Å", "move_over_0.5_Å": "1 Ga and 1 O", "bonds_broken": "1 Ga–O", "bonds_made": "2 Ga–O"}, "hydrogen": [{"nearest_O_Å": 1.16, "next_O_Å": 1.29, "between_those_O_Å": 2.41, "nearest_O's_metals": "Ga at 1.82 Å (4 O), Ga at 1.89 Å (5 O)", "Bader_charge_e": 0.63}], "atoms_within_3.5_Å_of_the_moving_H_xyz": "H 0.00 0.00 0.00; O -0.12 1.02 -0.55; O 0.45 -1.17 0.31; Ga 1.44 0.64 -1.54; Ga -1.11 -2.01 -0.03; O -0.25 0.21 2.50; O 2.50 0.75 0.16; In 1.68 -0.69 1.94; O 0.70 -0.96 -2.40; O -2.17 -1.28 -1.35; Ga -1.12 2.38 -1.21; O -1.97 -2.12 1.62; O -2.82 1.89 -0.59; Ga -1.74 -0.75 2.93", "imaginary_wavenumber_cm⁻¹": 795, "over_the_lowest_site_eV": {"r²SCAN": 1.58, "HSE06": 1.66, "DD-PBE0": 1.69, "HISS": 1.84, "HSE06, relaxed": 1.67}, "prefactor_from_r²SCAN's_lowest_site_THz": {"100 °C": 410.0, "200 °C": 200.0, "300 °C": 130.0, "400 °C": 92.0}, "share_of_the_network's_resistance_in_r²SCAN": {"100 °C": "5%", "400 °C": "3%"}, "sets_the_barrier_in": ["r²SCAN", "HSE06", "DD-PBE0", "HSE06, relaxed"]}], "long-range_barrier_eV": {"r²SCAN": 1.57, "HSE06": 1.66, "DD-PBE0": 1.69, "HISS": 1.84, "HSE06, relaxed": 1.67}, "its_range_across_methods": {"eV": 0.27, "percent_of_their_mean": 16}, "that_barrier_plus_the_lowest_site's_formation_energy_eV": {"r²SCAN": 0.06, "HSE06": 0.3, "DD-PBE0": 0.71, "HISS": 0.74, "HSE06, relaxed": 0.32}, "level_(+1/−1)_between_the_lowest_forms,_with_H⁻_alone_at_−1,_from_the_conduction_edge_eV": {"r²SCAN": 1.22, "HSE06": 1.08, "DD-PBE0": 0.69, "HISS": 0.75, "HSE06, relaxed": 1.06}, "that_level_with_the_lower_of_H⁻_and_a_hydroxyl_beside_two_trapped_electrons_eV": {"r²SCAN": 0.81, "HSE06": 0.63, "DD-PBE0": 0.26, "HISS": 0.42, "HSE06, relaxed": 0.61}, "methods_agree_on_that_one's_sign": true, "diffusivity": {"100 °C": {"log10_of_D_in_cm²/s": {"r²SCAN": -21.7, "HSE06": -22.7, "DD-PBE0": -23.2, "HISS": -25.4, "HSE06, relaxed": -22.5}, "range_in_decades": 3.7, "log10_of_D_at_the_edge": "the same", "proton's_over_deuteron's_in_r²SCAN": 1.7}, "200 °C": {"log10_of_D_in_cm²/s": {"r²SCAN": -17.3, "HSE06": -18.1, "DD-PBE0": -18.5, "HISS": -20.3, "HSE06, relaxed": -17.9}, "range_in_decades": 3.0, "log10_of_D_at_the_edge": "the same", "proton's_over_deuteron's_in_r²SCAN": 1.7}, "300 °C": {"log10_of_D_in_cm²/s": {"r²SCAN": -14.4, "HSE06": -15.1, "DD-PBE0": -15.4, "HISS": -16.9, "HSE06, relaxed": -15.0}, "range_in_decades": 2.6, "log10_of_D_at_the_edge": "the same", "proton's_over_deuteron's_in_r²SCAN": 1.6}, "400 °C": {"log10_of_D_in_cm²/s": {"r²SCAN": -12.4, "HSE06": -13.0, "DD-PBE0": -13.3, "HISS": -14.6, "HSE06, relaxed": -12.9}, "range_in_decades": 2.2, "log10_of_D_at_the_edge": "the same", "proton's_over_deuteron's_in_r²SCAN": 1.6}}, "Arrhenius_fit_of_D": {"activation_energy_eV": {"r²SCAN": 1.55, "HSE06": 1.61, "DD-PBE0": 1.64, "HISS": 1.8, "HSE06, relaxed": 1.6}, "log10_of_D0_in_cm²/s": {"r²SCAN": -0.7, "HSE06": -1.0, "DD-PBE0": -1.0, "HISS": -1.1, "HSE06, relaxed": -0.9}}, "notes": ["The defect was undone at 69 minima of charge +1, and gains of up to 0.39 eV were added back at 18 of all 409.", "At 1 of these sites and saddles the modes failed, or didn't suit a minimum or a saddle, so the others' stand in."], "run_times": ["rough r²SCAN relaxations of a search, in our DFT code, 13 runs (180 atoms): 33 to 118 s each on 8 vCPUs (AMD EPYC, Intel Xeon).", "rough r²SCAN searches for saddles, from guesses or nudged elastic bands, with their descents, in our DFT code, 130 runs (181 atoms): 19 to 177 s each on one H200.", "rough r²SCAN searches for saddles, from guesses or nudged elastic bands, with their descents, in our DFT code, 5 runs (181 atoms): 37 to 102 s each on one H100.", "rough r²SCAN relaxations of a search, in our DFT code, 3 runs (180 atoms): 11 to 18 s each on one H100.", "rough r²SCAN relaxations of a search, in our DFT code, 59 runs (180 atoms): 7 to 22 s each on one H200.", "rough r²SCAN nudged elastic bands with twice the images, and their saddles and descents, in our DFT code (181 atoms): 47 s on one H200.", "rough r²SCAN searches for saddles, from guesses or nudged elastic bands, with their descents, in our DFT code, 18 runs (181 atoms): 92 to 813 s each on 8 vCPUs (AMD EPYC, Intel Xeon).", "r²SCAN relaxation and single point, in our DFT code, 4 runs (181 atoms): 13 to 17 s each on one H200.", "single points in HSE06, DD-PBE0, HISS, with the search for lower states, in our DFT code, 16 runs (181 atoms): 39 to 67 s each on one H200.", "HSE06 relaxation and single point, in our DFT code, 3 runs (181 atoms): 26 to 29 s each on one H200.", "the whole cell's rough r²SCAN force constants, by finite differences, in our DFT code, 16 runs (181 atoms): 129 to 204 s each on one H200.", "HSE06 relaxation and single point, in our DFT code (181 atoms): 34 s on one H100.", "r²SCAN saddle search and single point, in our DFT code, 12 runs (181 atoms): 13 to 20 s each on one H200.", "HSE06 saddle search and single point, in our DFT code, 11 runs (181 atoms): 31 to 50 s each on one H200.", "HSE06 saddle search and single point, in our DFT code, 7 runs (181 atoms): 29 to 41 s each on one H100.", "the molecule H₂ in each method, in our DFT code (2 atoms): 149 s on 8 vCPUs (AMD EPYC).", "r²SCAN saddle search and single point, in our DFT code, 6 runs (181 atoms): 297 to 400 s each on 8 vCPUs (AMD EPYC, Intel Xeon).", "single points in HSE06, DD-PBE0, HISS, with the search for lower states, in our DFT code, 6 runs (181 atoms): 39 to 54 s each on one H100.", "the whole cell's rough r²SCAN force constants, by finite differences, in our DFT code, 6 runs (181 atoms): 145 to 176 s each on one H100."]}